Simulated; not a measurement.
{"material": "amorphous Sn₅₃Zn₄₇ oxide", "family": "amorphous oxide semiconductors", "design": {"base": "Zn", "second": "Sn", "second_percent": 53, "third": null, "third_percent": 0, "fourth": null, "fourth_percent": 0}, "nominal_atomic_percent": {"O": 60.47, "Sn": 20.95, "Zn": 18.58}, "method": "One cell of this glass, which learned potentials quenched from the melt and DFT then relaxed. One cell's values scatter about the glass's. Springs kept the hot anions from pairing. So fast a quench leaves more disorder than a real glass has, and the composition may really crystallise or unmix. VASP then calculated the cells in r²SCAN+rVV10 at one k-point, without spin. A cell counts as relaxed if no force is over 0.15 eV/Å. A learned potential proposes how the ions follow a strain or a field, and directions in which it slides are pinned. That can leave one cell's modulus a fifth too high. The moduli are Voigt's averages, an upper bound. Neighbours are counted within 1.32 times the cation's usual distance to its three nearest anions, and their means are over the cations. The mean bond length averages each kind of bond's median. The formation energy is from the elements' crystals and molecules, whose runs had their own cutoff and k-meshes, with no correction. The electrons' responses are plain r²SCAN's. The spectrum is of independent electrons on a finer mesh, with the empty bands raised by HSE06's shift. Tauc's line is fitted where α is 30,000 to 200,000 per cm, and no gap is given where it ends well below the cells' lowest transitions. The index is at 633 nm, from ε∞ in a finite field, with that spectrum's dispersion.", "check_against_measurements": {"summary": "Against measurements on dense films and bulk glasses of oxides and oxynitrides, this method's mean error, and its root-mean-square error in a change, were: density 1% low and 5% (45 cases); Young's modulus 18% low and 21% (29 cases); index 1% high and 3% (34 cases); dielectric constant κ 3% low and 37% (76 cases); Tauc gap 13% low and 23% (31 cases, and 1 with no value). Over amorphous materials of all sorts, they were 1% high and 2% for 50 bond lengths, and 1% high and 13% for 53 coordination numbers. No formation energy or thermal conductivity was compared.", "properties": {"density": {"bar": "met", "least_change_taken_as_resolved": "12%"}, "Young's modulus": {"bar": "missed, with an error in a change of 21% (23% among films), against a bar of 11% and 64% for predicting no change", "least_change_taken_as_resolved": "26%"}, "refractive index": {"bar": "missed, with an error in a change of 4.1% among films, against a bar of 3.5% and 19% for predicting no change", "least_change_taken_as_resolved": "7%"}, "dielectric constant κ": {"bar": "missed, with an error in a change of 37% (45% among films), against a bar of 15% and 90% for predicting no change", "least_change_taken_as_resolved": "57%"}, "mean bond length": {"bar": "missed, with an error in a change of 2.7% among films, against a bar of 2% and 22% for predicting no change", "least_change_taken_as_resolved": "4%"}, "mean coordination number": {"bar": "missed, with an error in a change of 13% (15% among films), against a bar of 10% and 69% for predicting no change", "least_change_taken_as_resolved": "17%"}}}, "atoms_in_the_cell": {"O": 61, "Sn": 21, "Zn": 19}, "density_g_per_cm3": 6.177, "youngs_modulus_gpa": 113.019, "mean_coordination": 5.125, "mean_bond_length_angstrom": 2.036, "formation_energy_ev_per_atom": -1.69, "static_dielectric_constant": 14.831, "bulk_modulus_gpa": 113.632, "shear_modulus_gpa": 42.353, "hse06_gap_between_levels_at_gamma_ev": 2.408, "failures": [], "structure_from_the_learned_potential": {"cubic_cell_side_angstrom": 10.874, "positions_angstrom": {"O": [[7.617, 3.965, 4.901], [5.282, 2.73, 5.469], [1.709, 1.973, 7.319], [4.612, 9.733, 0.663], [4.058, 4.65, 3.665], [6.651, 4.621, 10.21], [4.779, 3.262, 8.256], [2.382, 8.562, 10.567], [7.866, 8.622, 6.508], [10.33, 10.292, 5.729], [10.147, 4.04, 4.346], [1.606, 3.365, 2.298], [8.634, 1.798, 3.085], [3.364, 1.074, 2.153], [1.396, 6.255, 0.517], [9.684, 0.434, 0.641], [4.235, 1.168, 9.886], [3.424, 7.804, 6.072], [10.001, 2.613, 9.184], [7.823, 4.196, 7.897], [10.081, 7.845, 8.284], [4.576, 0.213, 4.165], [5.781, 8.989, 3.042], [4.157, 0.756, 6.853], [1.565, 9.887, 2.523], [7.443, 10.818, 4.687], [9.158, 6.124, 5.864], [1.701, 6.771, 8.058], [7.295, 10.411, 1.217], [7.81, 7.742, 0.487], [8.007, 9.5, 9.265], [1.562, 0.554, 10.813], [0.045, 7.352, 2.472], [2.558, 4.461, 6.398], [6.603, 4.392, 2.654], [0.561, 7.206, 5.281], [2.18, 10.044, 5.46], [5.503, 6.668, 1.357], [8.477, 8.184, 3.591], [9.209, 2.01, 6.251], [9.483, 5.574, 10.133], [10.59, 8.557, 0.131], [6.192, 6.724, 4.196], [2.834, 7.571, 3.011], [4.152, 5.985, 8.874], [10.231, 10.858, 8.363], [6.846, 0.546, 7.53], [8.987, 5.737, 2.519], [5.508, 9.466, 6.133], [5.31, 5.456, 6.47], [1.961, 4.024, 9.755], [2.635, 2.279, 4.572], [3.947, 3.848, 0.819], [8.757, 3.293, 1.018], [4.666, 9.351, 8.685], [2.068, 9.962, 8.299], [6.709, 7.06, 8.59], [10.683, 4.546, 7.304], [7.531, 1.894, 9.922], [6.003, 1.75, 1.893], [0.377, 1.09, 3.627]], "Sn": [[3.58, 3.034, 2.62], [3.46, 2.679, 6.547], [1.622, 8.101, 1.514], [5.955, 5.085, 8.383], [3.21, 10.386, 10.144], [10.847, 6.489, 7.065], [8.806, 9.469, 0.249], [8.519, 3.813, 9.89], [5.797, 4.699, 4.603], [3.569, 9.652, 6.948], [5.295, 10.802, 2.239], [9.071, 4.038, 6.231], [9.858, 6.824, 4.054], [6.906, 8.691, 4.711], [5.863, 0.762, 5.697], [9.388, 0.756, 4.644], [6.544, 9.05, 7.974], [3.402, 6.094, 7.017], [8.52, 3.837, 3.014], [7.847, 1.466, 1.085], [2.448, 0.34, 3.862]], "Zn": [[2.441, 6.057, 9.789], [1.642, 4.354, 0.759], [0.822, 3.319, 8.379], [8.437, 7.037, 9.424], [8.683, 1.205, 8.1], [2.08, 8.174, 4.641], [10.858, 0.992, 9.883], [5.822, 1.579, 8.893], [0.799, 8.634, 9.271], [0.82, 0.283, 7.006], [7.309, 6.822, 2.289], [5.827, 8.272, 0.404], [3.577, 2.961, 9.946], [10.18, 6.436, 0.842], [5.639, 4.769, 0.984], [0.849, 3.05, 4.047], [9.457, 9.421, 7.248], [4.649, 7.225, 3.009], [0.576, 0.465, 1.647]]}}, "structure_relaxed_by_dft": {"cubic_cell_side_angstrom": 10.819, "positions_angstrom": {"O": [[7.518, 3.947, 4.896], [5.231, 2.713, 5.456], [1.722, 1.915, 7.326], [4.53, 9.694, 0.675], [3.923, 4.685, 3.743], [6.642, 4.573, 10.193], [4.766, 3.293, 8.251], [2.621, 8.365, 10.521], [7.841, 8.528, 6.529], [10.276, 10.177, 5.664], [10.048, 4.062, 4.295], [1.557, 3.328, 2.306], [8.566, 1.791, 3.088], [3.387, 1.138, 2.17], [1.255, 6.212, 0.506], [9.712, 0.518, 0.621], [4.242, 1.186, 9.801], [3.374, 7.763, 6.057], [9.962, 2.567, 9.087], [7.777, 4.153, 7.858], [10.045, 7.78, 8.282], [4.594, 0.121, 4.125], [5.844, 8.867, 3.0], [4.161, 0.727, 6.846], [1.634, 9.857, 2.487], [7.39, 10.721, 4.674], [9.05, 6.1, 5.848], [1.673, 6.763, 8.032], [7.409, 10.274, 1.256], [8.397, 7.582, 0.5], [8.063, 9.51, 9.225], [1.62, 0.709, 10.803], [10.777, 7.358, 2.445], [2.548, 4.443, 6.509], [6.392, 4.225, 2.671], [0.528, 7.167, 5.234], [2.187, 10.004, 5.463], [5.478, 6.806, 1.116], [8.429, 8.22, 3.622], [9.152, 1.975, 6.193], [9.541, 5.438, 10.0], [0.064, 8.868, 0.095], [6.068, 6.686, 4.196], [2.794, 7.488, 2.939], [4.154, 6.089, 8.965], [10.254, 10.794, 8.289], [6.823, 0.514, 7.505], [8.753, 5.745, 2.544], [5.484, 9.38, 6.166], [5.285, 5.476, 6.502], [1.934, 3.971, 9.725], [2.598, 2.272, 4.605], [3.908, 3.934, 0.843], [8.713, 3.292, 1.028], [4.687, 9.155, 8.742], [2.121, 9.912, 8.333], [6.698, 7.033, 8.646], [10.647, 4.505, 7.204], [7.529, 1.847, 9.871], [6.008, 1.663, 1.809], [0.369, 1.065, 3.632]], "Sn": [[3.544, 3.087, 2.628], [3.439, 2.654, 6.556], [1.546, 8.063, 1.465], [5.958, 5.074, 8.386], [3.168, 10.416, 10.183], [10.761, 6.45, 7.007], [8.943, 9.459, 0.205], [8.5, 3.748, 9.837], [5.707, 4.703, 4.605], [3.571, 9.584, 6.955], [5.36, 10.659, 2.188], [9.002, 4.004, 6.185], [9.74, 6.771, 4.017], [6.836, 8.573, 4.762], [5.839, 0.75, 5.666], [9.324, 0.705, 4.605], [6.572, 9.028, 8.004], [3.4, 6.092, 7.055], [8.363, 3.835, 2.996], [7.863, 1.422, 1.088], [2.483, 0.348, 3.845]], "Zn": [[2.305, 5.943, 9.74], [1.538, 4.32, 0.777], [0.822, 3.305, 8.314], [8.47, 6.941, 9.381], [8.677, 1.176, 8.06], [2.06, 8.121, 4.579], [0.064, 0.989, 9.789], [5.835, 1.608, 8.861], [0.917, 8.528, 9.165], [0.832, 0.262, 6.886], [7.216, 7.377, 2.046], [4.67, 7.828, 10.502], [3.588, 2.966, 9.966], [9.96, 6.295, 0.91], [5.636, 4.856, 1.0], [0.787, 3.025, 4.043], [9.44, 9.357, 7.231], [4.623, 7.18, 2.873], [0.606, 0.529, 1.67]]}}, "run_times": ["melt and quench on the learned potential PET-MAD-S 1.6, 6 runs (99 to 101 atoms): 5,002 to 11,891 s each on 4 vCPUs (AMD EPYC, Intel Xeon).", "r²SCAN+rVV10 relaxation in VASP, 6 runs (99 to 101 atoms): 692 to 1,777 s each on 16 vCPUs (AMD EPYC, Intel Xeon).", "r²SCAN response to a field in VASP, 4 runs (99 to 101 atoms): 1,557 to 2,090 s each on 16 vCPUs (Intel Xeon).", "r²SCAN+rVV10 force constants in VASP, 4 runs (99 to 101 atoms): 1,580 to 1,918 s each on 16 vCPUs (AMD EPYC, Intel Xeon).", "r²SCAN+rVV10 elastic constants in VASP, 6 runs (99 to 101 atoms): 2,300 to 3,432 s each on 16 vCPUs (AMD EPYC, Intel Xeon).", "HSE06 levels in VASP, 4 runs (99 to 101 atoms): 222 to 334 s each on 16 vCPUs (AMD EPYC, Intel Xeon).", "r²SCAN optical spectrum in VASP, 4 runs (99 to 101 atoms): 1,175 to 1,762 s each on 16 vCPUs (AMD EPYC, Intel Xeon)."]}